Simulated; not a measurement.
{"formula": "FrGdO2", "space_group": "P6_3/mmc", "property": "Mössbauer parameters", "of": {"nucleus": "155Gd"}, "method": {"name": "r²SCAN", "program": "dft", "known_error": "In our tests its isomer shifts missed 17 measured ones by 0.02 mm/s on average, of a range of 0.7."}, "notes": ["The parameters are for atoms at rest. Velocities are for the γ ray of 86.5 keV. The coupling is eQVzz, for the ground level's tabulated quadrupole moment Q of +1270 mb (Stone, IAEA, INDC(NDS)-0833, 2021).", "The isomer shift is against a source in SmPd₃, from the density at the nucleus by a straight line that is fitted to the measured shifts of 17 sites. Thirteen of those sites are in closely related silicides, and none is in an oxide. In our tests on three metals, Vzz was 0.4 to 1.6 times the measured one.", "Spin–orbit coupling is left out, which can move the gradients at and beside Gd. In our tests it moved some heavy elements' by next to nothing, and Bi's in Bi₂Se₃ by over half.", "The gradients are those of the magnetic state, whose order, uneven filling of the orbitals or slight distortion can give a site a gradient or an asymmetry that the structure's symmetry forbids.", "The remaining notes are on the crystal's structure and ground state.", "Nearly all the compounds of Fr from which the hull is built are copies of like elements' compounds, so a missing competing phase is likelier than usual.", "The gap in r²SCAN is typically 20 to 30% too narrow, by our tests.", "r²SCAN can choose the wrong magnetic order, or give one to a crystal that really has none."], "structure": {"cell": {"a": 3.627, "c": 13.942}, "sites": [["Fr", "2c", "1/3", "2/3", 0.25], ["Gd", "2a", 0, 0, 0], ["O", "4f", "1/3", "2/3", 0.5808]], "relaxed_in": "r²SCAN", "starting_structure": "a guess, made by putting other elements into another crystal's structure, with its cell estimated from like compounds, by learned potentials and a fit to DFT's volumes"}, "values": {"sites": {"Gd": {"isomer_shift_mm_per_s": 0.53, "quadrupole_coupling_mm_per_s": 9.99, "Vzz_1e21_V_per_m2": 22.7, "asymmetry": 0.0, "Vzz_axis": "along c"}}}, "ground_state": {"method": "r²SCAN", "program": "dft", "energy_above_hull_meV_per_atom": 6, "magnetic_order": "antiferromagnetic"}, "notes_on_the_results": {"notes": ["No hyperfine field is given, since in our tests at Eu and Gd its contact part was 3 to 8 times the whole measured field."]}, "run_times": {"this_property": ["r²SCAN single point with electric field gradients (16 atoms, 150 k-points, spin-polarised): 23 s on 16 vCPUs (Intel Xeon)."]}}